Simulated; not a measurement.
{"property": "core-level binding energies and their shifts (XPS)", "surface": "bare RuAl(110)", "species": "TaCl5 (tantalum pentachloride), adsorbed whole. Its Ta is bonded to 1 Al of the surface; 4 of its Cl are each bonded to 1 Ru of the surface.", "structure_from": "r²SCAN+rVV10 in our DFT code relaxed it, after a search with a learned potential. It's the lowest structure found in which the adsorbate stays whole, but the search also met a lower product of a reaction. In that functional it lies at -3.54 eV from the clean slab and the free adsorbate.", "series": ["Core levels after adsorption of compounds of Ta on bare RuAl(110), changing the ligands", "Core levels after adsorption of the compounds MCl5 on bare RuAl(110), changing the central atom M", "Core levels after adsorption of TaCl5 on bare silicides and aluminides, changing the compound"], "slab": "The slab was cut from the bulk crystal, with 4 atomic layers. The lowest 2 are held at the bulk's places. Here its cell has 32 Ru, 32 Al, Ta and 5 Cl in all, on 1.00 nm², which makes 1.00 of the added species per nm².", "definition": "A binding energy is the energy that takes one electron out of that atom's core shell, with the other electrons relaxed and the nuclei held, as in the main line of an X-ray photoelectron spectrum (XPS). It counts from the Fermi level. For a shift from a gas, the clean face's work function is added. A shift is this line less the other, so that a positive one is a higher binding energy. Its initial-state part is the change in the depth of the shell's Kohn–Sham level without a hole, and its final-state part is the rest, which is negative where the hole is better screened. Satellites, multiplets and vibrations are left out.", "method": "Plane-wave PAW DFT in VASP 6.6.1, in r²SCAN, RPBE and PBEsol, all on that one structure, with a cutoff of 450 eV, real-space projectors, Gaussian smearing of 0.15 eV, a Γ-centred 3×3 mesh, and the Coulomb kernel cut off across the vacuum. The PAW files are Ru, Al_GW, Ta_pv and Cl_GW. Each energy is the difference of two self-consistent total energies, with and without the hole (ΔSCF). The hole is spherical and has no spin, and the rest of the core is frozen. The runs have no spin. The electron goes to the Fermi level. Our own classical correction, for a charge and its mirror image with the calculated dipole, takes out the repulsion of the hole's periodic images. Charges are Bader's, from critic2, and count the hole's own. They're only a rough guide to a shift, since a hole makes its atom's basin swell, and the border between two atoms of one element moves easily. So a species' gain of Bader electrons overstates what the hole draws from the slab, most of all where its atom is bonded to the surface. A bond here is a distance within about 0.4 Å of the sum of two covalent radii.", "scale": "The calculation gives only differences, so each functional is made to match one measured line of each element, which no shift depends on: Ta 4f7/2 at 21.6 eV from the Fermi level in tantalum (as given by the X-Ray Data Booklet); Cl 2p3/2 at 207.39 eV in HCl gas (as given by Beach, 1985); Ru 3d5/2 at 280 eV from the Fermi level in ruthenium (as given by the X-Ray Data Booklet); Al 2p3/2 at 72.7 eV from the Fermi level in aluminium (as given by Preobrajenski et al., 2021).", "known_errors": "Our lab check was on faces of metals, clean and with atoms or small molecules. r²SCAN missed 19 measured shifts of the substrate's own top atoms by 0.07 eV on average, or 20% of their mean size (RPBE by 0.06 eV and PBEsol by 0.06 eV), and by 0.1 at most, and had the right sign in 15 of the 15 of 0.2 eV or more. It missed 34 binding energies by 0.20 eV on average, or 0.05% (RPBE by 0.26 eV and PBEsol by 0.27 eV), and by 0.7 at most. In a change of those from one species or surface to another it missed by 0.29 eV, or 23% of the changes' mean size. That met our own marks. It had no case like this one, with such a species on this sort of substrate, so these values' errors may be larger. A transition metal's own line in a compound is less sure: r²SCAN missed 6 measured shifts of Ti, Cr, Fe and Co between gases by 0.45 eV on average, or 18% (HSE06 by 0.30 eV). The scale of Ta, Ru and Al is set in a metallic crystal, and carries over to other materials less well. On such scales r²SCAN's binding energies of gases were off from measurements by -0.1 to +0.1 eV for Sn, -1.2 to -0.3 eV for Ti, -1.1 to -0.3 eV for Cr, +0.3 to +0.4 eV for Fe and +0.2 to +0.9 eV for Co (at most 0.3%), and no other element was tested. A distance between such a line and another element's has that error too, and shifts between like compounds should be surer. On the molecules by which we chose the PAW files, r²SCAN's shifts differed on average from those of all-electron PySCF, whose whole core relaxes, by 0.19 eV for Ta (6%; 3 molecules; 0.07 eV in the final-state part alone), 0.09 eV for Cl (3%; 7 molecules; 0.03 eV in the final-state part alone), 0.34 eV for Ru (5%; 3 molecules; 0.07 eV in the final-state part alone) and 0.15 eV for Al (6%; 6 molecules; 0.09 eV in the final-state part alone). In tests on Al, Cu or Ru, a line moved by 0.02 eV on average and 0.07 at most with the holes twice as far apart, at the same coverage (6 holes, in PBEsol); by 0.01 eV on average and 0.02 at most with a finer k-mesh (6 holes, in PBEsol); by 0.04 eV on average and 0.14 at most with a cutoff of 600 eV and exact projectors (6 holes, in r²SCAN). At the top of a tall species the holes' distance moved one by 0.11 eV. No thicker slab of a metal was tested. No shift of a surface species from a free molecule was checked against measurements, and such a one also has the error of the face's vacuum level. The lines are for this coverage, and include the field of the species in the other cells. In three PBEsol tests outside metals, a quarter of the coverage moved a line by 0.14 to 0.37 eV, or 14 to 27% of the species' change to the vacuum level. A line also depends on its structure: bonds 0.02 Å shorter moved one molecule's Hf 4f by 0.22 eV.", "substrate": {"about": "Its own lines are of a hole in a supercell of 128 atoms of the bulk crystal, at the slab's calculated lattice. The scales' crystals have lattices of their own, so even a pure metal's line can differ a little from the one that sets its scale.", "binding_energy_eV": {"Ru 3d5/2": {"r²SCAN": 278.67, "RPBE": 278.71, "PBEsol": 278.68}, "Al 2p3/2": {"r²SCAN": 71.62, "RPBE": 71.71, "PBEsol": 71.67}}, "clean_face's_work_function_eV": {"r²SCAN": 4.75, "RPBE": 4.58, "PBEsol": 4.8}, "work_function_with_the_species_in_r²SCAN_eV": 5.53}, "lines": [{"line": "Ta 4f7/2", "atom": "Ta1", "which_is": "Ta in TaCl5, bonded to 5 Cl, and to Al of the surface", "atoms_like_it_with_itself": 1, "bond_lengths_ang": {"Cl": [2.37, 2.42, 2.42, 2.42, 2.42], "surface Al": [2.62]}, "height_over_the_clean_face's_outermost_heavy_atom_ang": 2.3, "binding_energy_eV": {"r²SCAN": 24.49, "RPBE": 24.24, "PBEsol": 24.17}, "shifts": [{"from": "free TaCl5's Ta bonded to 5 Cl", "eV": {"r²SCAN": -4.61, "RPBE": -4.48, "PBEsol": -4.28}, "initial-state_part_in_r²SCAN_eV": -1.39, "final-state_part_in_r²SCAN_eV": -3.22}], "in_r²SCAN": {"bader_charge_without_and_with_the_hole_e": [1.86, 1.3], "species'_gain_of_bader_electrons_with_the_hole": 1.27, "correction_for_the_hole's_images_already_included_eV": 0.0}}, {"line": "Cl 2p3/2", "atom": "Cl2", "which_is": "Cl in TaCl5, bonded to Ta, and to Ru of the surface", "atoms_like_it_with_itself": 4, "bond_lengths_ang": {"Ta": [2.42], "surface Ru": [2.4]}, "height_over_the_clean_face's_outermost_heavy_atom_ang": 2.5, "binding_energy_eV": {"r²SCAN": 198.75, "RPBE": 198.81, "PBEsol": 198.86}, "shifts": [{"from": "free TaCl5's Cl bonded to Ta (the mean of 5 such atoms, at 205.97 eV in r²SCAN, which lie from 205.54 to 206.26)", "eV": {"r²SCAN": -2.47, "RPBE": -2.46, "PBEsol": -2.31}, "initial-state_part_in_r²SCAN_eV": -0.06, "final-state_part_in_r²SCAN_eV": -2.41}], "in_r²SCAN": {"bader_charge_without_and_with_the_hole_e": [-0.53, -0.03], "species'_gain_of_bader_electrons_with_the_hole": 0.71, "correction_for_the_hole's_images_already_included_eV": -0.01}}, {"line": "Cl 2p3/2", "atom": "Cl3", "which_is": "Cl in TaCl5, bonded to Ta", "atoms_like_it_with_itself": 1, "bond_lengths_ang": {"Ta": [2.37]}, "height_over_the_clean_face's_outermost_heavy_atom_ang": 4.7, "doubt": "The hole draws much of an electron from the slab, although it lies over 4 Å above the surface. That state may be weak in a spectrum, whose main line would then lie higher.", "binding_energy_eV": {"r²SCAN": 197.58, "RPBE": 197.7, "PBEsol": 197.74}, "shifts": [{"from": "free TaCl5's Cl bonded to Ta (the mean of 5 such atoms, at 205.97 eV in r²SCAN, which lie from 205.54 to 206.26)", "eV": {"r²SCAN": -3.64, "RPBE": -3.57, "PBEsol": -3.42}, "initial-state_part_in_r²SCAN_eV": -1.62, "final-state_part_in_r²SCAN_eV": -2.02}], "in_r²SCAN": {"bader_charge_without_and_with_the_hole_e": [-0.54, 0.03], "species'_gain_of_bader_electrons_with_the_hole": 0.95, "correction_for_the_hole's_images_already_included_eV": -0.13}}, {"line": "Ru 3d5/2", "atom": "Ru4", "which_is": "surface Ru bonded to 6 Al and 4 Ru, and to Cl of the species", "atoms_like_it_with_itself": 4, "bond_lengths_ang": {"Al": [2.55, 2.57, 2.59, 2.63, 2.66, 2.69], "Ru": [2.99, 3.05, 3.06, 3.12], "species Cl": [2.4]}, "height_over_the_clean_face's_outermost_heavy_atom_ang": 0.2, "binding_energy_eV": {"r²SCAN": 278.94, "RPBE": 278.96, "PBEsol": 278.95}, "shifts": [{"from": "the substrate's own line", "eV": {"r²SCAN": 0.27, "RPBE": 0.25, "PBEsol": 0.26}, "initial-state_part_in_r²SCAN_eV": 0.38, "final-state_part_in_r²SCAN_eV": -0.11}], "in_r²SCAN": {"bader_charge_without_and_with_the_hole_e": [-1.44, -1.32], "correction_for_the_hole's_images_already_included_eV": 0.0}}, {"line": "Al 2p3/2", "atom": "Al5", "which_is": "surface Al bonded to 6 Ru and 2 Al, and to Ta of the species", "atoms_like_it_with_itself": 1, "bond_lengths_ang": {"Ru": [2.4, 2.4, 2.57, 2.57, 2.57, 2.57], "Al": [2.74, 2.74], "species Ta": [2.62]}, "height_over_the_clean_face's_outermost_heavy_atom_ang": -0.3, "binding_energy_eV": {"r²SCAN": 71.32, "RPBE": 71.43, "PBEsol": 71.41}, "shifts": [{"from": "the substrate's own line", "eV": {"r²SCAN": -0.3, "RPBE": -0.28, "PBEsol": -0.26}, "initial-state_part_in_r²SCAN_eV": -0.19, "final-state_part_in_r²SCAN_eV": -0.11}], "in_r²SCAN": {"bader_charge_without_and_with_the_hole_e": [1.66, 0.14], "correction_for_the_hole's_images_already_included_eV": 0.0}}], "agreement_of_the_functionals": {"shifts_whose_sign_they_agree_on": 5, "shifts_whose_sign_they_disagree_on": 0, "their_mean_span": "0.15 eV, or 7% of the shifts' mean size"}, "clean_face's_top_atoms'_binding_energies_in_r²SCAN_eV": ["Ru bonded to 6 Al and 4 Ru, 0.0 Å deep: 278.53", "Al bonded to 6 Ru and 4 Al, 0.0 Å deep: 71.71", "Al bonded to 8 Ru and 6 Al, 2.1 Å deep: 71.68", "Ru bonded to 8 Al and 6 Ru, 2.1 Å deep: 278.81"], "structure": {"about": "In Å, with z along the outward normal. The atoms with lines are numbered, and the rest of the species and the slab's nearest atoms follow.", "cell_ang": [[11.907, 0.0, 0.0], [-5.954, 8.42, 0.0], [0.0, 0.0, 21.0]], "atoms": ["Ta1 0.00 0.00 0.00", "Cl2 1.69 1.72 0.21", "Cl3 0.00 0.00 2.37", "Ru4 -1.52 2.02 -2.17", "Al5 0.00 0.00 -2.62", "Cl 1.69 -1.72 0.21", "Cl -1.69 1.72 0.21", "Cl -1.69 -1.72 0.21", "Ru -1.53 0.00 -4.47", "Ru 1.53 0.00 -4.47", "Ru -1.52 -2.02 -2.17", "Ru 1.52 -2.02 -2.17", "Ru 1.52 2.02 -2.17", "Al -3.06 0.00 -2.41", "Al 0.00 4.11 -2.34", "Al -2.98 4.21 -2.33", "Al -2.98 2.11 -4.40", "Al 0.00 2.10 -4.39", "Al 0.00 -2.10 -4.39", "Ru -4.51 2.13 -2.34", "Al 3.06 0.00 -2.41", "Ru -1.49 4.19 -4.41"]}, "run_times": ["the ground state of a slab in VASP, in PBEsol and then RPBE and then r²SCAN (70 atoms): 1,312 s on 16 vCPUs (AMD EPYC).", "a core hole of a slab in VASP, in PBEsol and then RPBE and then r²SCAN, 5 runs (70 atoms): 955 to 1,476 s each on 16 vCPUs (AMD EPYC, Intel Xeon)."]}